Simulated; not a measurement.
{"formula": "KNiRuCl6", "space_group": "P312", "property": "electric field gradients and quadrupole couplings", "method": {"name": "r²SCAN+U+rVV10 (U = 2.4 eV on Ni)", "program": "our DFT code", "known_error": "In our tests on 74 crystals, none a known magnet or with a U, 83 quadrupole couplings lay typically 10% from the measured ones, but small ones can be far off, and in four salts with nearly degenerate d orbitals Fe's Mössbauer splittings were mostly 1.6 to 3 times too large."}, "notes": ["The gradients are for atoms at rest. Vzz is the tensor's principal value of largest size. A coupling is the size of eQVzz/h, for the isotope's tabulated quadrupole moment Q (Stone, IAEA, INDC(NDS)-0833, 2021).", "The gradient at Ni is less sure than the known error says. In our repeats of gradients over 0.3 × 10²¹ V/m² that passed our other checks, our DFT code's and VASP's sizes differed by over a quarter at 17 of 48 sites of Ni and 12 of 44 of Ir, against 4% of all others.", "The remaining notes are on the crystal's structure and ground state.", "r²SCAN+U+rVV10 can choose the wrong magnetic order, or give one to a crystal that really has none."], "caution": "Some of these results are doubtful; see the notes after them.", "values": {"sites": {"K": {"Vzz_1e21_V_per_m2": -1.56, "asymmetry": 0.02, "isotope": "39K", "quadrupole_coupling_size_MHz": 2.28, "highest_NQR_line_MHz": 1.14}, "Ni": {"Vzz_1e21_V_per_m2": 1.16, "asymmetry": 0.09, "isotope": "61Ni", "quadrupole_coupling_size_MHz": 4.54, "highest_NQR_line_MHz": 2.27}, "Ru": {"Vzz_1e21_V_per_m2": -19.8, "asymmetry": 0.27, "isotope": "101Ru", "quadrupole_coupling_size_MHz": 220, "highest_NQR_line_MHz": 65.1}, "Cl": {"Vzz_1e21_V_per_m2": -14.0, "asymmetry": 0.84, "isotope": "35Cl", "quadrupole_coupling_size_MHz": 27.7, "highest_NQR_line_MHz": 15.4}}}, "structure": {"cell": {"a": 6.164, "c": 6.889}, "sites": [["K", "1a", 0, 0, 0], ["Ni", "1d", "1/3", "2/3", 0.5], ["Ru", "1f", "2/3", "1/3", 0.5], ["Cl", "6l", 0.3673, 0.0048, 0.3038]], "relaxed_in": "r²SCAN+U+rVV10 (U = 2.4 eV on Ni)", "starting_structure": "a calculated one from the Alexandria database"}, "ground_state": {"method": "r²SCAN+U+rVV10", "program": "our DFT code", "energy_above_hull_meV_per_atom": 35, "magnetic_order": "antiferromagnetic"}, "notes_on_the_results": {"notes": ["By Löwdin's projections, Cl's p orbital along the axis of Vzz holds 1.98 electrons, and the two across it 1.76 each on average. These counts move charge from anions to cations, so they compare only between sites with like neighbours, and to about 0.03 electron. In our tests such counts followed large changes of a gradient, but not always those of about 10%.", "The gradients are those of the magnetic state, whose order, uneven filling of the orbitals or slight distortion can give a site a gradient or an asymmetry that the structure's symmetry forbids. Where it makes a site's atoms differ, the largest is given. Vzz runs from −14.0 to +11.9 at Cl. An NQR line leaves out the hyperfine field of that order, which would split it.", "Where the asymmetry is near 1, Vzz's sign and axis say little.", "The remaining notes are on the crystal's structure and ground state.", "In its magnetic order, a distortion strains the crystal by up to 0.6% and shifts atoms by up to 0.03 Å, which is averaged out in the structure that is given.", "The crystal has moments on Ru, which has no U, and in our tests on such compounds the gap in r²SCAN+U+rVV10 was typically a third of HSE06's.", "The ground state leaves out spin–orbit coupling, which is strong on Ru, and can change or remove the moments, and with them the order and any gap."]}, "run_times": {"this_property": ["Our DFT code, r²SCAN+U+rVV10 single point with electric field gradients (18 atoms, 96 k-points, spin-polarised): 2.1 min on 16 vCPUs (Intel Xeon).", "Our DFT code, r²SCAN+U+rVV10 single point (18 atoms, 96 k-points, spin-polarised): 1.9 min on 16 vCPUs (Intel Xeon).", "Together these used 64 vCPU-minutes."]}}